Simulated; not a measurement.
{"formula": "Si(PO4)(OH)", "space_group": "C2/c", "property": "lattice thermal conductivity", "of": {"temperature_K": 300}, "method": {"name": "harmonic phonons by finite displacements in r²SCAN", "program": "Our DFT code for the forces and phonopy 4.13 for the interpolation, with our own scripts for the force constants and sums", "known_error": "In our tests of r²SCAN, 11 of 136 crystals with a measured structure had an imaginary mode, and in 7 crystals whose lowest mode was at 20i to 73i cm⁻¹, VASP's lay within 9 cm⁻¹ of it."}, "notes": ["Wavevectors q are in the reciprocal axes of the conventional cell.", "The remaining notes are on the crystal's structure and ground state.", "The gap in r²SCAN is typically 20 to 30% too narrow, by our tests."], "caution": "Some of these results are doubtful; see the notes after them.", "structure": {"cell": {"a": 6.854, "b": 6.91, "c": 6.86, "beta": 119.65}, "sites": [["H", "4e", 0, 0.5248, 0.25], ["Si", "4c", 0.25, 0.25, 0], ["P", "4e", 0, 0.12, 0.25], ["O", "4e", 0, 0.6655, 0.25], ["O", "8f", 0.1022, 0.2566, 0.1504], ["O", "8f", 0.1793, 0.0089, 0.9317]], "relaxed_in": "r²SCAN", "starting_structure": "a calculated one from the Materials Project"}, "values": {"conductivity_W_per_m_K": null}, "ground_state": {"method": "r²SCAN", "program": "our DFT code", "energy_above_hull_meV_per_atom": 16, "magnetic_order": "none"}, "notes_on_the_results": {"notes": ["No conductivity was calculated, since the Boltzmann equation needs every phonon to be real.", "There are imaginary modes at 5 of the 10 wavevectors that were calculated. The lowest calculated mode is 124i cm⁻¹ at q = (0, 1/2, 0). It has 51% of its kinetic energy on H and 44% on O. H moves furthest. So the crystal would distort at 0 K, unless zero-point motion prevents it. Heat can make such a structure stable, which harmonic phonons can't show.", "The remaining notes are on the crystal's structure and ground state.", "The crystal's relaxation began in space group P2_1/c with 32 atoms in the primitive cell, and ended within 0.03 Å of the higher symmetry of space group C2/c."]}, "run_times": {"this_property": ["Our DFT code, r²SCAN single point, 31 runs (16 atoms, 96 k-points): 13 to 18 s each on 4 vCPUs (AMD EPYC), summing to 7.6 min.", "Our DFT code, r²SCAN single point, 141 runs: from 6 s (32 atoms, 48 k-points) to 24 s (64 atoms, 24 k-points) on 16 vCPUs, summing to 28 min.", "Our DFT code, r²SCAN DFPT permittivity and Born charges with their ground state (16 atoms, 64 k-points, further k-points of its own for the field's response): 12 s on 16 vCPUs (Intel Xeon).", "phonopy, phonon spectrum and thermal properties from given force constants (16 atoms): 5 s on 4 vCPUs (AMD EPYC).", "phonopy, phonon density of states from given force constants (16 atoms): 3 s on 4 vCPUs (AMD EPYC).", "Together these used 8.0 vCPU-hours."]}}